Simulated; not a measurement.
{"what": "the Si 2p and N 1s XPS lines at a defect", "defect": "a vacancy of O", "place": "0.4 Å into the amorphous SiO₂ from interface 1, Si₃N₄ under SiO₂", "stack": "SiO₂ on Si₃N₄", "series": ["XPS lines: the O vacancy in a stack of SiO₂ on Si₃N₄, by its depth at interface 1, Si₃N₄ under SiO₂"], "model": "The clean cell has 264 atoms and is 11.3 × 11.3 Å in the plane. It repeats 14 Å of amorphous Si₃N₄ and 12 Å of amorphous SiO₂, with no vacuum. The two glasses are one small, fully bonded network, of about 2.8 g/cm³ in the nitride and 2.3 in the oxide. 7% of the nitride's atoms are H, which its band edges and permittivity leave out. The cell is one of 48 networks that were annealed by switching bonds under a model of springs, with 11 H atoms on chosen sorts of site. The learned potential PET-MAD relaxed the lowest, and r²SCAN chose among eight for a low energy, a clean gap and a usual density. The cell was aged until 47 anneals and pushes with PET-MAD proposed nothing that r²SCAN put 0.01 eV lower. r²SCAN then relaxed its atoms and its period. A real interface has many local structures, and this is only one.", "method": "XPS binding energies by ΔSCF in VASP 6.6.1, with plane waves to 420 eV and PAW potentials, in the screened hybrid HSE06, the meta-GGA r²SCAN and the GGA PBEsol, each self-consistent. A binding energy is the total energy with one core electron taken from one atom, less the ground state's, with the atoms held. The valence electrons relax about the hole. The hole is spherical and has no spin, and the other core electrons are frozen, so there are no multiplets, spin–orbit splittings, satellites or widths. The structures were relaxed beforehand in our DFT code's HSE06. The runs have the one k-point (¼, ¼, ¼). The electron leaves the cell, and the hole's periodic images are removed by this study's own solution of Komsa and Pasquarello's model, with the layers' calculated optical permittivities. That leaves a lone hole at its nearest interface, with the thick layer on each side going on for ever, and with any layer of under 8.5 Å between them as it is. No layer has free carriers. The defect has the lowest form that a search found near its site, from starts that were built by rule or proposed by learned potentials. It's named as it was built, and its bonds show what it became. Only a few of the added and near atoms have a hole. Most near ones were picked for a bond to an added atom or for the largest change of their potential in our DFT code, so they aren't typical. Each charge has the spin that a search for lower electronic states found in our DFT code, and keeps it with the hole. Of the charges that stayed at the defect, those given are up to three that HSE06 has lowest as the Fermi level crosses the gap of amorphous Si₃N₄, with the one at its top, and the neutral one of a bare O vacancy. None under −4 was tried, and those over +4 only for some impurities and added protons. The defect's own images are removed by that model too, with static permittivities, and its cell is lined up with the clean stack at the far atoms. The PAW files are H, N, O and Si_GW. VASP's warning from BRMIX comes once, as a charged cell's run starts from neutral atoms' densities, and is harmless there. Where mixing didn't settle, a run went on by direct minimisation, and any error from FEXCP is that first try's.", "known_errors": "Against measurements, this study's HSE06 values (r²SCAN's at metals) were off on average by 0.32 eV (28.4%) in 55 shifts of atoms at interfaces or defects (with the right sign in 50 of the 51 of 0.3 eV or more), 0.33 eV (12.1%) in 16 shifts between layers (with the right sign in 16 of the 16 of 0.3 eV or more) and 0.42 eV (42% of a typical shift of 1 eV) in 38 lines counted from another element's or from a metal's Fermi level. Our marks are 25% with nine right signs in ten for each of the first two groups, and 0.5 eV for the third. By those, the first misses. Without GeO₂'s values, whose miss led us to change Ge's PAW file, the first group was 0.29 eV (26.6%) off, and the first misses. 49 more measured values have no calculated one. A measured peak's assignment to a bonding is itself often inferred, and some were measured on another shell, as Ga's and Ge's 3d. Of the shifts in the first two groups, Si's 36 were 0.20 eV (10.8%) off. As a test of the frozen core, HSE06's shifts between gas molecules were set against all-electron ΔSCF in PySCF: Si 2p was, on average over 5 shifts, 0.26 eV (12%) too large; N 1s was, on average over 5 shifts, 0.07 eV (2%) off. In r²SCAN, a cell of twice the area moved six shifts in three clean stacks by up to 0.04 eV (4% of a shift of 1 eV), and a 4 × 4 mesh of k-points by up to 0.01. A shift between two layers includes this model's interface dipole. Its error can only be judged from the band offsets, which have the functional's own error too. In our DFT code's HSE06 its barrier for holes from amorphous Si₃N₄ into amorphous SiO₂, as a mean over its interfaces, is 0.28 eV (11%) under one laboratory's measurement. Over this study's defects the size checks average 0.02, 0.03 and 0.07 eV at charges 0, ±1 and ±2 (about 9, 3 and 6% of the initial-state changes), though far-reaching forms have none. At ±3 and ±4, where few have one, the correction for the defect's images averages 0.4 eV (25%). No higher charge has one, so those are the least sure. ", "notes": ["With the defect in charge −1, the carrier's largest share is on Si188, to which the missing atom wasn't bonded; some of its carriers may lie in one of the stack's own traps, and not on the defect.", "With the defect in charge −2, the carrier's largest share is on Si188, to which the missing atom wasn't bonded; some of its carriers may lie in one of the stack's own traps, and not on the defect.", "An unpaired electron splits the lines of the atoms that it lies on, and the values are of the mean."], "conventions": "A shift is positive where the binding energy is higher, and counts from a layer's mean line in the clean stack: Si 2p and N 1s from that of the amorphous Si₃N₄. A mean line is that of the layer's regular inner atoms, with their mean initial state and the mean screening of up to three of them. A shift's initial-state part is that of the core's Kohn–Sham level in the ground state, and its final-state part is the rest, which comes from how the hole is screened. Each binding energy is calculated as a difference from the same line in a gas, and put on an absolute scale by the measured Si 2p at 107.3 eV in SiH₄ (as given in Ozaki, arXiv:1607.05544, 2016) and N 1s at 405.56 eV in NH₃ (as given in Huang, J. Chem. Theory Comput., 20, 7990, 2024). A shift uses no measured value. The valence edge of amorphous Si₃N₄ is its bulk's, at the layer's middle in the clean stack, in each functional's own bands, and a crystal's includes spin–orbit coupling. Its distance from this cell's last filled level is our DFT code's, with r²SCAN's for PBEsol. A measurement from the Fermi level is higher by that level's height over the edge. An IAO charge is an atom's charge in our DFT code's intrinsic atomic orbitals, in HSE06, without the hole. Atoms keep their numbers in the clean stack. A depth counts from the plane that divides two layers, which an interface's own atoms can lie on either side of. Both interfaces are Si₃N₄ under SiO₂. Added atoms follow the last. A change is an atom's binding energy with the defect, less its own in the clean stack. Places in Å count from the defect's centre, with z across the layers. A size check is what a cell of twice the area, relaxed again, would add to a line's initial-state part, going by the potential at that atom in our DFT code's HSE06. The values don't include it.", "mean_lines_of_the_clean_stack": [{"line": "Si 2p", "layer": "amorphous Si₃N₄", "inner_atoms": 32, "of_which_a_hole_counts_in_the_mean": 3, "shift_eV": "the zero", "Si 2p binding energy from the valence edge of amorphous Si₃N₄, eV": {"HSE06": 100.42, "r²SCAN": 100.98, "PBEsol": 101.09}, "standard_deviation_of_their_initial_state_shifts_in_PBEsol_eV": 0.3, "slope_of_the_layer's_initial_state_shifts_along_z_in_PBEsol_eV_per_nm": 0.0, "part of the line that is screening by the other layers, in the continuum model, eV": 0.04}, {"line": "N 1s", "layer": "amorphous Si₃N₄", "inner_atoms": 42, "of_which_a_hole_counts_in_the_mean": 3, "shift_eV": "the zero", "N 1s binding energy from the valence edge of amorphous Si₃N₄, eV": {"HSE06": 395.91, "r²SCAN": 396.47, "PBEsol": 396.85}, "standard_deviation_of_their_initial_state_shifts_in_PBEsol_eV": 0.38, "slope_of_the_layer's_initial_state_shifts_along_z_in_PBEsol_eV_per_nm": 0.0, "part of the line that is screening by the other layers, in the continuum model, eV": 0.05}, {"line": "Si 2p", "layer": "amorphous SiO₂", "inner_atoms": 17, "of_which_a_hole_counts_in_the_mean": 3, "shift_eV": {"r²SCAN": 1.61, "PBEsol": 1.51}, "Si 2p binding energy from the valence edge of amorphous Si₃N₄, eV": {"HSE06": 101.99, "r²SCAN": 102.59, "PBEsol": 102.6}, "standard_deviation_of_their_initial_state_shifts_in_PBEsol_eV": 0.21, "slope_of_the_layer's_initial_state_shifts_along_z_in_PBEsol_eV_per_nm": 0.02, "part of the line that is screening by the other layers, in the continuum model, eV": -0.1}], "the_same_atoms_in_the_clean_stack": [{"atom": "Si122", "place": "0.4 Å into the amorphous SiO₂ from interface 1", "bonds_angstrom": {"O235": 1.608, "O262": 1.619, "N73": 1.688}, "iao_charge": 1.72, "Si 2p shift, eV": {"HSE06": 0.67, "r²SCAN": 0.7, "PBEsol": 0.64}, "parts_of_PBEsol's_shift_eV": {"initial_state": -0.02}}, {"atom": "Si181", "place": "1.7 Å into the amorphous SiO₂ from interface 1", "bonds_angstrom": {"O235": 1.631, "O248": 1.637, "O194": 1.648, "O190": 1.655}, "iao_charge": 1.83, "Si 2p shift, eV": {"HSE06": 1.89, "PBEsol": 1.78}, "parts_of_PBEsol's_shift_eV": {"initial_state": 0.94}}, {"atom": "N73", "place": "1.2 Å into the amorphous Si₃N₄ from interface 1", "bonds_angstrom": {"Si122": 1.688, "Si113": 1.759, "Si188": 1.84}, "bond_angles_degrees": [116, 117, 118], "iao_charge": -1.1, "N 1s shift, eV": {"HSE06": 0.65, "PBEsol": 0.59}, "parts_of_PBEsol's_shift_eV": {"initial_state": 0.41, "final_state": 0.18}}], "with_the_defect": [{"charge": "0", "net_spin_moment_mu_B": 0, "place": "0.4 Å into the amorphous SiO₂ from interface 1", "new_bonds_angstrom": {"Si122–Si181": 2.38}, "atoms_with_a_hole": [{"atom": "Si122", "which": "1.4 Å from the defect's centre", "place": "0.5 Å into the amorphous SiO₂ from interface 1", "bonds_angstrom": {"O246": 1.622, "O262": 1.634, "N73": 1.731, "Si181": 2.38}, "iao_charge": 1.23, "Si 2p shift, eV": {"HSE06": 0.15, "r²SCAN": 0.12, "PBEsol": 0.15}, "parts_of_PBEsol's_shift_eV": {"initial_state": -0.08, "final_state": 0.23}, "change_eV": {"PBEsol": -0.49}, "parts_of_PBEsol's_change_eV": {"initial_state": -0.06, "final_state": -0.43}, "size_check_eV": -0.01}, {"atom": "Si181", "which": "1.4 Å from the defect's centre", "place": "1.6 Å into the amorphous SiO₂ from interface 1", "bonds_angstrom": {"O248": 1.645, "O194": 1.66, "O190": 1.668, "Si122": 2.38}, "Si 2p shift, eV": {"HSE06": 1.1, "r²SCAN": 1.08, "PBEsol": 1.05}, "parts_of_PBEsol's_shift_eV": {"initial_state": 0.67, "final_state": 0.38}, "change_eV": {"HSE06": -0.78}, "parts_of_PBEsol's_change_eV": {"initial_state": -0.27, "final_state": -0.47}, "size_check_eV": -0.01}, {"atom": "N73", "which": "2.6 Å from the defect's centre", "place": "1.1 Å into the amorphous Si₃N₄ from interface 1", "bonds_angstrom": {"Si122": 1.731, "Si113": 1.799, "Si188": 1.848}, "bond_angles_degrees": [115, 117, 119], "iao_charge": -1.06, "N 1s shift, eV": {"HSE06": 0.62, "r²SCAN": 0.59}, "parts_of_PBEsol's_shift_eV": {"initial_state": 0.6, "final_state": -0.05}, "change_eV": {"HSE06": -0.03, "r²SCAN": -0.04, "PBEsol": -0.05}, "parts_of_PBEsol's_change_eV": {"initial_state": 0.19, "final_state": -0.24}, "size_check_eV": -0.01}], "near_atoms_angstrom": {"Si181": [0.87, 0.02, 1.12], "Si122": [-0.9, -1.12, 0.01], "O248": [2.2, 0.49, 0.28], "O190": [0.18, 2.12], "O246": [-2.14, -0.85, 1.02], "O262": [-0.26, -2.56, 0.43], "N73": [-1.59, -1.41], "O194": [1.23, -1.28], "O264": [-1.45], "Si169": [3.28, 0.4, -0.97], "N15": [2.48, 0.38, -2.53], "Si188": [-0.5, -2.2, -2.81], "Si138": [-2.25, -1.12], "Si155": [3.18], "Si102": [-3.66, -0.41], "Si109": [-0.02, 3.53, -1.29], "O229": [3.78, 0.29]}, "PBEsol's initial-state changes of the near atoms' lines, with no hole, eV": {"Si181 2p": -0.27, "Si122 2p": -0.06, "O248 1s": 0.09, "O190 1s": 0.01, "O246 1s": 0.06, "O262 1s": -0.08, "N73 1s": 0.19, "O194 1s": -0.12, "O264 1s": 0.07, "Si169 2p": 0.05, "N15 1s": -0.03, "Si188 2p": -0.02, "Si138 2p": 0.0, "Si155 2p": -0.03, "Si102 2p": -0.01, "Si109 2p": 0.02, "O229 1s": 0.03}}, {"charge": "−1", "net_spin_moment_mu_B": 1, "hirshfeld_spins_in_dft's_HSE06": {"N73": 0.1, "Si188": 0.47}, "place": "0.4 Å into the amorphous SiO₂ from interface 1", "new_bonds_angstrom": {"Si122–Si181": 2.37}, "atoms_with_a_hole": [{"atom": "Si122", "which": "1.5 Å from the defect's centre", "place": "0.4 Å into the amorphous SiO₂ from interface 1", "bonds_angstrom": {"O246": 1.638, "O262": 1.649, "N73": 1.698, "Si181": 2.375}, "iao_charge": 1.22, "parts_of_PBEsol's_shift_eV": {"final_state": 0.08}, "parts_of_PBEsol's_change_eV": {"final_state": -0.57}, "size_check_eV": -0.06}, {"atom": "Si181", "which": "1.3 Å from the defect's centre", "place": "1.5 Å into the amorphous SiO₂ from interface 1", "bonds_angstrom": {"O248": 1.647, "O194": 1.671, "O190": 1.681, "Si122": 2.375}, "parts_of_PBEsol's_shift_eV": {"initial_state": 0.1, "final_state": 0.22}, "parts_of_PBEsol's_change_eV": {"final_state": -0.62}, "size_check_eV": -0.02}, {"atom": "N73", "which": "2.7 Å from the defect's centre", "place": "1.0 Å into the amorphous Si₃N₄ from interface 1", "bonds_angstrom": {"Si122": 1.698, "Si113": 1.71, "Si188": 1.924}, "bond_angles_degrees": [104, 124, 126], "iao_charge": -1.1, "N 1s shift, eV": {"HSE06": -0.9}, "parts_of_PBEsol's_shift_eV": {"initial_state": -0.78, "final_state": -0.05}, "parts_of_PBEsol's_change_eV": {"final_state": -0.23}, "size_check_eV": -0.07}], "near_atoms_angstrom": {"Si181": [0.8, 0.02, 1.09], "Si122": [-0.98, -1.1, -0.01], "O248": [2.13, 0.26], "O190": [0.13, 2.13], "O246": [-2.15, -0.77, 1.09], "O262": [0.47], "O194": [1.2, -1.27, 2.07], "N73": [-1.81], "Si188": [-1.99, -2.66], "Si169": [3.22, 0.4, -0.97], "N15": [2.49, 0.38, -2.57], "Si138": [-2.26, -1.1, 2.65], "Si102": [0.46, -3.62, -0.4], "Si155": [-1.07, 1.51, 3.19], "Si109": [-0.03, 3.55], "O229": [3.78, 0.27]}, "PBEsol's initial-state changes of the near atoms' lines, with no hole, eV": {"O190 1s": -0.5, "Si169 2p": -0.4}}, {"charge": "−2", "net_spin_moment_mu_B": 0, "place": "0.4 Å into the amorphous SiO₂ from interface 1", "new_bonds_angstrom": {"Si122–Si181": 2.36}, "atoms_with_a_hole": [{"atom": "Si122", "which": "1.4 Å from the defect's centre", "place": "0.3 Å into the amorphous SiO₂ from interface 1", "bonds_angstrom": {"O262": 1.679, "O246": 1.693, "N73": 1.712, "Si181": 2.363}, "parts_of_PBEsol's_shift_eV": {"initial_state": -1.62, "final_state": -0.15}, "size_check_eV": -0.09}, {"atom": "Si181", "which": "1.3 Å from the defect's centre", "place": "1.5 Å into the amorphous SiO₂ from interface 1", "bonds_angstrom": {"O248": 1.654, "O194": 1.687, "O190": 1.696, "Si122": 2.363}, "iao_charge": 1.36, "parts_of_PBEsol's_shift_eV": {"final_state": 0.11}, "parts_of_PBEsol's_change_eV": {"final_state": -0.73}, "size_check_eV": -0.03}, {"atom": "N73", "which": "2.8 Å from the defect's centre", "place": "0.9 Å into the amorphous Si₃N₄ from interface 1", "bonds_angstrom": {"Si113": 1.662, "Si122": 1.712, "Si188": 1.844}, "bond_angles_degrees": [88, 128, 138], "iao_charge": -1.13, "parts_of_PBEsol's_shift_eV": {"final_state": 0.0}, "parts_of_PBEsol's_change_eV": {"final_state": -0.19}, "size_check_eV": -0.1}], "near_atoms_angstrom": {"Si181": [0.05, 1.09], "Si122": [-0.92, -1.07, -0.1], "O248": [2.13, 0.59, 0.28], "O246": [-0.67, 1.09], "O190": [0.16, 2.17], "O262": [-0.38, -2.54, 0.51], "O194": [1.22, -1.25], "N73": [-2.01, -1.4, -1.38], "O264": [1.02, 2.32, -1.49], "Si188": [-0.56, -1.85, -2.43], "Si169": [3.19, 0.39, -0.97], "Si138": [-2.21, -1.06], "N15": [2.51, 0.38, -2.58], "Si102": [0.4, -3.61, -0.39], "Si155": [-1.06, 3.2], "Si109": [-0.05, 3.54], "O229": [-0.41, 3.77, 0.26]}}], "agreement_of_the_functionals_on_the_changes": {"margin": 0.1, "all methods": {"on_each_atom's_sign": {"agree": 8, "disagree": 0, "too_close_to_tell": 1}, "on_each_pair's_order": {"agree": 31, "disagree": 0, "too_close_to_tell": 5}}, "r²SCAN against HSE06": {"on_each_atom's_sign": {"agree": 8, "disagree": 0, "too_close_to_tell": 1}, "on_each_pair's_order": {"agree": 31, "disagree": 0, "too_close_to_tell": 5}, "mean_difference": -0.0289, "mean_absolute_difference_as_percent_of_the_mean_size": 3.1, "mean_absolute_difference_in_changes_between_atoms_as_percent_of_their_mean_size": 4.0}, "PBEsol against HSE06": {"on_each_atom's_sign": {"agree": 8, "disagree": 0, "too_close_to_tell": 1}, "on_each_pair's_order": {"agree": 31, "disagree": 0, "too_close_to_tell": 5}, "mean_difference": 0.0911, "mean_absolute_difference_as_percent_of_the_mean_size": 6.3, "mean_absolute_difference_in_changes_between_atoms_as_percent_of_their_mean_size": 7.9}}, "median minutes for one hole on 32 CPUs, with each functional starting from the last one's orbitals": {"PBEsol": 3.3, "r²SCAN": 3.9, "HSE06": 16.6}, "run_times": ["single points of the ground state in VASP, in PBEsol, then r²SCAN, then HSE06, 4 runs (263 to 264 atoms): 1,284 to 3,114 s each on 32 vCPUs (AMD EPYC, Intel Xeon).", "single points with a core hole in VASP, in PBEsol, then r²SCAN, then HSE06, 21 runs (263 to 264 atoms): 1,031 to 2,632 s each on 32 vCPUs (AMD EPYC, Intel Xeon)."]}